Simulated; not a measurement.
{"formula": "Sr4SeS3", "space_group": "C2/m", "property": "surface energy and band edges", "of": {"face": "(1 0 1)", "termination": "Sr4SeS3, with Sr4SeS3 at 3.04 Å beneath it as cut"}, "method": {"name": "r²SCAN+rVV10 on a slab, with HSE06 for the band edges that are marked so", "program": "dft", "known_error": "In our tests on ten faces, ionisation energies were on average 0.4 eV off in HSE06 and 0.8 in r²SCAN, and up to 1.1 and 1.7 too low (MgO), and seven faces' affinities 0.3 and 0.4 eV off on average, and up to 0.9 and 1.2; the surface energy is untested."}, "notes": ["The cut breaks 8.1 Sr–S (3.00 to 3.04 Å) and 2.7 Sr–Se (3.07 Å) bonds per nm², for the two new faces together.", "The slab is bare and stoichiometric. A learned potential (PET-OMat) chose its cut and starting positions, from which r²SCAN+rVV10 relaxed it, with its middle held. A reconstruction may have been missed.", "The remaining notes are on the crystal's structure and ground state.", "The gap in r²SCAN+rVV10 is typically 20 to 30% too narrow, by our tests."], "values": {"surface_energy_J_per_m2": 0.55, "ionisation_energy_eV": 4.78, "electron_affinity_eV": 2.06, "ionisation_energy_hse06_eV": 5.09, "electron_affinity_hse06_eV": 1.82, "gap_at_face_eV": 2.72, "tensile_surface_stress_averaged_over_directions_N_per_m": 0.9, "outer_atoms_move_out_from_slab_middle_A": {"Sr": -0.06, "S": -0.02, "Se": 0.09}}, "structure": {"cell": {"a": 14.241, "b": 4.293, "c": 7.44, "beta": 100.04}, "sites": [["Sr", "4i", 0.1255, 0, 0.3804], ["Sr", "4i", 0.3714, 0, 0.129], ["Se", "2a", 0, 0, 0], ["S", "2d", 0, 0.5, 0.5], ["S", "4i", 0.2514, 0, 0.7491]], "relaxed_in": "r²SCAN+rVV10", "starting_structure": "a calculated one from the Materials Project", "slab": {"atoms": 48, "thickness_A": 18.2, "surface_cell": {"a": 4.29, "b": 17.18, "gamma": 90.0}}}, "ground_state": {"method": "r²SCAN+rVV10", "program": "dft", "energy_above_hull_meV_per_atom": 5, "magnetic_order": "none"}, "run_times": {"this_property": ["The learned potential PET-OMat, first guess at the structure, which DFT may not use (8 atoms): 9 s on 4 vCPUs (AMD EPYC).", "The learned potential PET-OMat, screening and relaxations of candidate slabs, 3 runs (at most 128 atoms): from 25 s (1 face) to 2.4 min (16 faces) on 16 vCPUs (AMD EPYC), summing to 3.4 min.", "r²SCAN+rVV10 relaxation in a fixed cell (32 atoms, 4 k-points, cell with vacuum, 4 steps): 3 s on one H100 GPU.", "r²SCAN+rVV10 relaxation in a fixed cell (32 atoms, 4 k-points, cell with vacuum, 4 steps): 12 s on 16 vCPUs (AMD EPYC).", "r²SCAN+rVV10 single point (32 atoms, 9 k-points, cell with vacuum): 15 s on 16 vCPUs (AMD EPYC).", "r²SCAN+rVV10 single point, 3 runs: from 11 s (8 atoms, 80 k-points) to 35 s (32 atoms, 10 k-points, cell with vacuum) on 4 vCPUs (Intel Xeon), summing to 60 s.", "r²SCAN+rVV10 relaxation in a fixed cell, 4 runs (4 k-points, cell with vacuum, 4 steps): from 22 s (48 atoms) to 57 s (80 atoms) on 16 vCPUs (AMD EPYC), summing to 2.3 min.", "r²SCAN+rVV10 single point, 7 runs: from 9 s (16 atoms, 36 k-points) to 48 s (80 atoms, 6 k-points, cell with vacuum) on 16 vCPUs (AMD EPYC), summing to 2.7 min.", "r²SCAN+rVV10 single point (32 atoms, 3 k-points, cell with vacuum): 22 s on 4 vCPUs (AMD EPYC).", "r²SCAN+rVV10 single point with band energies, 3 runs (cell with vacuum): from 48 s (48 atoms, 10 k-points, bands at 21 k-points) to 2.1 min (80 atoms, 6 k-points, bands at 17 k-points) on 16 vCPUs (AMD EPYC), summing to 3.8 min.", "r²SCAN+rVV10 single point with band energies, 2 runs (8 atoms, bands at 1 k-point): 7 s (48 k-points) and 7 s (36 k-points) on 4 vCPUs (AMD EPYC).", "HSE06 single point (8 atoms, 48 k-points): 13 s on 16 vCPUs (AMD EPYC).", "HSE06 single point, 3 runs (cell with vacuum): from 33 s (32 atoms, 3 k-points) to 96 s (48 atoms, 4 k-points) on 16 vCPUs (AMD EPYC), summing to 2.8 min.", "Together these used 4.3 vCPU-hours and 3 s of an H100.", "These runs were for 3 cuts of its faces together."]}}